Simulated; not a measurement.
{"formula": "La2RhIn3", "space_group": "Pmm2", "property": "optical response and colour of a metal", "method": {"name": "r²SCAN", "program": "dft", "known_error": "In our tests on 21 metals, its reflectance near 633 nm missed the measured one by 4 percentage points in the median, but by 19 to 28 in copper, TiN and AuAl₂, and in an earlier test by 38 in VN."}, "notes": ["The spectrum is that of independent particles, without local fields or spin–orbit coupling. The free electrons' damping isn't calculated, but taken as 0.1 eV. The transitions between bands are smeared by 0.1 eV, and their lifetimes, which would smooth peaks and dips, are left out.", "A reflectance is a flat surface's at normal incidence, and the colour is that of its mirror reflection in daylight. They and ε are means over polarisations. The film is free-standing and has that mean ε, and the sunlight is AM1.5G. The sphere is far smaller than the wavelength, and a value for a range is a mean over photon energy.", "r²SCAN misplaces the f levels of La, so the transitions from or to them are unreliable.", "The lowest plasmon is taken as the first energy at which ε₁ rises through zero with an ε₂ under 2, or under 5 if that zero is sharp. The strongest peak of energy loss can lie far higher. Over 8 eV ε₁ often grazes zero, so the plasmon can be many eV wide, and another zero could have counted. Its energy hasn't been tested against measurement."], "values": {"unscreened_plasma_energy_of_free_electrons_eV": 3.35, "least_unscreened_plasma_energy_over_polarisations_eV": 2.15, "polarisation_of_plasmon_and_onset": "along a", "lowest_plasmon_eV": 11.92, "interband_onset_eV": null, "reflectance_percent": {"450 nm": 45, "550 nm": 51, "633 nm": 50, "650 nm": 51}, "permittivity_at_633_nm": {"ε1": 0.17, "ε2": 15}, "interband_ε2": {"0.5 eV": 54, "0.75 eV": 39, "1 eV": 30, "1.25 eV": 23, "1.5 eV": 24, "2 eV": 15, "3 eV": 13, "5 eV": 6.9}, "colour_CIELAB": {"L*": 76, "a*": 0, "b*": 4, "C*": 4}, "sunlight_absorbed_by_an_opaque_piece_percent": 44, "daylight_through_a_10_nm_film_percent": 30, "width_of_hyperbolic_range_eV": 0.0, "absorption_of_a_small_sphere_in_water_um2_per_um3": {"400 to 700 nm": 19, "700 to 1350 nm": 6.0}, "mean_interband_ε2_from_800_to_2500_nm": 32}, "structure": {"cell": {"a": 3.936, "b": 4.89, "c": 8.398}, "sites": [["La", "1a", 0, 0, 0], ["La", "1b", 0, 0.5, 0.4312], ["Rh", "1c", 0.5, 0, 0.2715], ["In", "1c", 0.5, 0, 0.6024], ["In", "1d", 0.5, 0.5, 0.1268], ["In", "1d", 0.5, 0.5, 0.785]], "relaxed_in": "r²SCAN", "starting_structure": "a calculated one from the Alexandria database"}, "ground_state": {"method": "r²SCAN", "program": "dft", "energy_above_hull_meV_per_atom": 83, "magnetic_order": "none"}, "notes_on_the_results": {"notes": ["The free electrons' plasma energy is 3.35 eV (4.6 along a, 2.7 along b and 2.2 along c). The plasmon is given for light polarised along a, where the crystal conducts best. That polarisation's ε₁ first rises through zero at 3.17 eV, but with an ε₂ of 7.9 that is too damped to count as a plasmon. The lowest zero that is sharp, or has little loss, is the plasmon at 11.92 eV.", "For light polarised along a, the ε₂ of the transitions between bands is already over 1 at 0.3 eV, the lowest energy that is looked at, so no onset is given. A clear window, in which it stays under 1 just above the plasmon, is looked for only where the plasmon lies under 5 eV.", "At 633 nm, by axis, ε is −3.9 + 12i along a, −0.65 + 19i along b and 5.1 + 15i along c. Depending on the polarisation, it reflects 53% along a, 54% along b and 45% along c, a contrast of 9 points.", "The absorption of a small sphere of it in water has no strong, clear peak between 0.5 and 5 eV, but rises to 78 μm² per μm³ by 5 eV. The sphere's plasmon needs ε₁ near −3.5 and a small ε₂.", "From 1.75 eV to 3.05 eV, ε₁ is negative for one polarisation and positive for another, and that is the widest of several such stretches. But to count as hyperbolic it has to be larger in size than ε₂ in both, and no such range is 0.05 eV wide. Within that stretch it comes nearest at 1.96 eV, where ε is −3.9 + 12i along a, −0.67 + 19i along b and 5.1 + 15i along c."]}, "run_times": {"this_property": ["r²SCAN single point with independent-particle optics (6 atoms, 378 k-points, 189-point k-mesh for the optics, 115 bands, k·p interpolation between the k-points): 99 s on 4 vCPUs (AMD EPYC)."]}}